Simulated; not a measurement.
{"series": "The hops that limit the travel of guests with a vacancy of Ga in zinc-blende GaSb, at the charge -2", "what_changes": "the guest", "about": "These values are gathered from the members' own records, and the series may have further members that aren't given here. A pair of members is compared in the methods that have both. The methods disagree on it if two put it in opposite orders, each by more than any stated margin, and it's otherwise too close to tell if one is within that margin. Signs are counted likewise. A percentage is null where the mean size is within the margin. Agreement between methods doesn't show that they're right.", "quantities": [{"quantity": "the migration volume, in Å³", "methods_and_checks": ["Plane-wave PAW DFT, from supercells' stresses, with each method on its own lattice. This kind missed its check against measurements. The main methods missed five measured migration volumes, all small, by 93% of their mean size on average. Only one was in a host with a gap, germanium, where r²SCAN has the right sign but over twice the size. No saddle's anisotropy was checked. A migration volume can depend on the supercell's size, mostly in oxides and Ge. In r²SCAN a larger supercell changed 13 of 77 migration volumes by over 10% and 0.5 Å³, with a median of 19% among those. Ten of them were among the 32 in oxides, and two among the five in Ge."], "members": [{"member": "Ge on a site of Ga paired with a vacancy of Ga", "note": "The atom that moves most is Sb.", "r²SCAN": 0.4, "HSE06": -0.1, "PBEsol": -3.8}, {"member": "Si on a site of Ga paired with a vacancy of Ga", "note": "The atom that moves most is Si.", "r²SCAN": -1.0, "HSE06": -2.5, "DD-r²SCAN": -1.8}, {"member": "Sn on a site of Ga paired with a vacancy of Ga", "note": "The atom that moves most is Ga.", "r²SCAN": 2.6, "HSE06": 1.6, "PBEsol": 2.4}, {"member": "Ti on a site of Ga paired with a vacancy of Ga", "note": "The atom that moves most is Sb.", "r²SCAN": -2.4, "HSE06": -2.0, "PBEsol": -4.7}, {"member": "Zr on a site of Ga paired with a vacancy of Ga", "note": "The atom that moves most is Ga.", "r²SCAN": 15.4, "HSE06": 16.4, "DD-r²SCAN": 15.3}], "agreement": {"margin": 0.7, "all methods": {"on_each_member's_sign": {"agree": 4, "disagree": 0, "too_close_to_tell": 1}, "on_each_pair's_order": {"agree": 9, "disagree": 0, "too_close_to_tell": 1}}, "HSE06 against r²SCAN": {"on_each_member's_sign": {"agree": 4, "disagree": 0, "too_close_to_tell": 1}, "on_each_pair's_order": {"agree": 9, "disagree": 0, "too_close_to_tell": 1}, "mean_difference": -0.32, "mean_absolute_difference_as_percent_of_the_mean_size": 20.2, "mean_absolute_difference_in_changes_between_members_as_percent_of_their_mean_size": 16.3}, "PBEsol against r²SCAN": {"on_each_member's_sign": {"agree": 2, "disagree": 0, "too_close_to_tell": 1}, "on_each_pair's_order": {"agree": 3, "disagree": 0}, "mean_difference": -2.23, "mean_absolute_difference_as_percent_of_the_mean_size": 124.1, "mean_absolute_difference_in_changes_between_members_as_percent_of_their_mean_size": 80.0}, "DD-r²SCAN against r²SCAN": {"on_each_member's_sign": {"agree": 2, "disagree": 0}, "on_each_pair's_order": {"agree": 1, "disagree": 0}, "mean_difference": -0.45, "mean_absolute_difference_as_percent_of_the_mean_size": 5.5, "mean_absolute_difference_in_changes_between_members_as_percent_of_their_mean_size": 4.3}}}]}